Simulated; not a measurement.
{"fragment": "CH2CHC(C)O", "formula": "C4H3O", "face": "Ru(10-15)", "about": "Part of a network of reactions for the thermal atomic layer deposition of Ru on itself. The slab was cut from the crystal at rev-vdW-DF2's lattice (a = 2.711, c = 4.276 Å), and is 7.2 Å thick, with its lowest 50% of atoms held. It has narrow (0001) terraces, between steps of both close-packed sorts. In rev-vdW-DF2's tests of this slab with Cl, CO and an adatom, a finer k-mesh than the energies' moved an energy of adsorption by up to 0.01 eV (0.6%), a wider cell (where the site was the same) by 0.01 eV (0.6%), and more held layers by 0.13 eV (7.0%), where the percentages are of those energies' mean size.", "method": "Plane-wave PAW DFT. rev-vdW-DF2 made the structures and vibrations, from starts that learned potentials proposed, and r²SCAN+rVV10, optB88-vdW and RPBE are single points on those structures. optB88-vdW is close kin to rev-vdW-DF2, so their agreement shows little, and RPBE has no dispersion, so it binds large fragments too weakly. A star marks what is adsorbed. Each fragment is alone in its cell on a clean face, where a film that grows is crowded and rough. Energies are electronic, with no zero-point energy unless they say so. The slab is Ru80, with its lowest 40 atoms held, in a cell of 1.35 nm² by 22.5 Å, with a dipole correction. Its k-mesh is 2×2 shifted for structures and 3×3 for energies, which are extrapolated from a Gaussian smearing of 0.2 eV. Each energy had a search for lower electronic states. rev-vdW-DF2's also tested for a magnet, and the other methods have spin only where it found one. Free molecules and solids were relaxed in rev-vdW-DF2 too, in cells and meshes of their own, and each method has one cutoff for them and the slab. Atoms count as bonded within 1.22 times the sum of their covalent radii plus 0.1 Å, and hollows of different stacking aren't told apart. Wavenumbers are with the slab held still, so by the reduced mass the stretch of a bond to one of its atoms is too low, by up to about half where that atom is much the lighter.", "search": "The learned potential PET-MAD relaxed 112 starts, which were made by docking it at random sites. It then tried 96 changes to the lowest. Another learned potential relaxed 144 more starts. DFT relaxed 4 of the proposed structures.", "known_errors": ["Against 9 binding energies of H, O and small molecules on Ru, Rh and Ir, derived from measurements, the mean absolute error was 0.33 eV (29% of the mean size) in rev-vdW-DF2, 0.49 (43%) in r²SCAN+rVV10, 0.33 (29%) in optB88-vdW and 0.29 (25%) in RPBE. In rev-vdW-DF2, all of them were too strong. RPBE's error is mostly that of NH₃ and two alkanes, which it binds too weakly or not at all. In rev-vdW-DF2, 7 differences between them of over 0.2 eV (0.61 on average) were 25% off, and 100% had the right sign. So rev-vdW-DF2 missed our pass mark (0.2 eV and 25%, with differences under 50% off and 85% right in sign). Trends between faces are barely tested. No measured case had a halogen, a precursor or a large ligand, or was on Mo or a compound.", "A random 75 early fragments were searched again, about three times as hard and from another seed. In rev-vdW-DF2 that found a state over 0.1 eV lower (3% of a mean formation energy) in 6 of them, by at most 0.8 eV. The larger ones among them had had about 50 to 65 starts on PET-MAD, where later ones have 112."], "first_starts_that_became_something_else_on_PET-MAD": {"CH2CHCCO*": 6, "[O][C]1[C]2[CH2][CH]12*": 1, "cyclo[C(CHCH2)CO]*": 1, "CCH2CHCO*": 1, "others": 1}, "formation_energy_eV": {"reaction": "4 CH4(g) + H2O(g) → CH2CHC(C)O* + 7.5 H2(g)", "rev-vdW-DF2": 2.8, "r²SCAN+rVV10": 3.15, "optB88-vdW": 2.87, "RPBE": 4.56, "range": "1.76 eV, 53% of their mean size (0.35 eV without RPBE)", "signs": "agree"}, "in_rev-vdW-DF2": {"bonded": "C to 3 Ru; C to 2 Ru; O to 1 Ru; C to 1 Ru (×2)", "bonds_to_the_slab_Å": {"C1–Ru(s)": [2.02, 2.04, 2.07], "C2–Ru(s)": [2.42, 2.53], "O3–Ru(s)": [1.99], "C4–Ru(s)": [2.17], "C6–Ru(s)": [2.25]}, "own_bonds_Å": {"C1–C2": 1.47, "C2–O3": 1.34, "C2–C4": 1.45, "C4–H5": 1.09, "C4–C6": 1.42, "C6–H7": 1.09, "C6–H8": 1.09}, "bader_charge_e": -1.02, "bader_charges_e": {"C1": -0.51, "C2": 0.57, "O3": -1.01, "C4": -0.1, "H5": 0.07, "C6": -0.14, "H7": 0.06, "H8": 0.04}, "work_function_eV": {"clean": 4.87, "with_it": 4.82}, "d_band_centre_of_the_bonded_atoms_when_clean_eV": -1.45, "largest_move_of_a_slab_atom_Å": 0.13, "wavenumbers_cm-1": "100 183 232 270 328 368 424 474 554 598 620 696 841 860 875 987 1142 1174 1218 1363 1444 3041 3058 3127", "poses_and_their_eV_above_it_on_the_structures_mesh": [["C to 3 Ru; C to 2 Ru; O to 1 Ru; C to 1 Ru (×2)", 0.0], ["C to 3 Ru; C to 2 Ru (×2); O to 1 Ru; C to 1 Ru", 0.07], ["C to 3 Ru; C to 1 Ru (×3); O to 1 Ru", 0.42], ["C to 3 Ru; C to 1 Ru (×2); O to 1 Ru; C to 2 Ru", 0.47]], "structure_Å": "C1 0.00 0.00 -0.03; C2 0.95 0.03 1.09; O3 1.42 1.21 1.51; C4 1.45 -1.19 1.68; H5 0.79 -2.07 1.65; C6 2.77 -1.27 2.17; H7 3.29 -0.36 2.50; H8 3.11 -2.20 2.63; Ru(s) 0.20 1.43 -1.48; Ru(s) 0.49 -1.37 -1.51; Ru(s) -1.92 -0.22 -0.63; Ru(s) 2.50 1.63 -0.11; Ru(s) 2.73 -1.13 -0.07"}, "run_times": ["a search for a fragment's poses with the learned potential PET-MAD (88 atoms): 487 s on 16 vCPUs (AMD EPYC).", "relaxations with a learned potential, and not DFT (88 atoms): 13 s on one shared H100.", "rev-vdW-DF2 relaxation of a slab, 5 runs (80 to 88 atoms): 45 to 124 s each on 16 vCPUs (AMD EPYC, Intel Xeon).", "rev-vdW-DF2 single point on a slab, with a search for lower electronic states, 4 runs (80 to 88 atoms): 29 to 1,096 s each on 16 vCPUs (AMD EPYC, Intel Xeon).", "r²SCAN+rVV10 single point on a slab, with a search for lower electronic states, 2 runs (80 to 88 atoms): 156 to 526 s each on 16 vCPUs (AMD EPYC, Intel Xeon).", "optB88-vdW single point on a slab, with a search for lower electronic states, 2 runs (80 to 88 atoms): 54 to 106 s each on 16 vCPUs (AMD EPYC).", "RPBE single point on a slab, with a search for lower electronic states, 2 runs (80 to 88 atoms): 37 to 113 s each on 16 vCPUs (AMD EPYC, Intel Xeon).", "rev-vdW-DF2 force constants of an adsorbate by finite differences in the DFT code, 2 runs (88 atoms): 462 to 1,263 s each on 16 vCPUs (AMD EPYC, Intel Xeon)."]}